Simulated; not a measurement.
{"series": "Ions by the loss of Cl from SiCpClₙ, in the gas", "what_changes": "the number of Cl ligands, n", "about": "These values are gathered from the members' own records, and the series may have further members that aren't given here. A pair of members is compared in the methods that have both. The methods disagree on it if two put it in opposite orders, each by more than any stated margin, and it's otherwise too close to tell if one is within that margin. Signs are counted likewise. A percentage is null where the mean size is within the margin. Agreement between methods doesn't show that they're right.", "quantities": [{"quantity": "the threshold at 0 K of dissociative attachment, with the electron on what is lost, in eV", "methods_and_checks": ["A threshold is the least energy that an electron has to bring for the parts at rest, with no barrier or resonance calculated, and a negative one means that the step gives out energy. Single points in PySCF, in a triple-zeta basis with diffuse functions (quadruple zeta for CCSD(T)), on ωB97X-D3(BJ) structures, with a shared spin–orbit shift and, unless the value is vertical, zero-point energy. A member may never have been made. Each ion has the lowest form that any start reached. Other isomers weren't searched for, and may lie lower. Thresholds of attachment aren't checked against measurements."], "members": [{"member": "e⁻ + SiCpCl → SiCp + Cl⁻", "ωB97M-V": 1.03, "PBE0-D3(BJ)": 0.94, "r²SCAN-D4": 0.89, "B2GP-PLYP-D3(BJ)": 0.99, "CCSD(T)": 0.96}, {"member": "e⁻ + SiCpCl2 → SiCpCl + Cl⁻", "ωB97M-V": -1.17, "PBE0-D3(BJ)": -0.9, "r²SCAN-D4": -0.81, "B2GP-PLYP-D3(BJ)": -0.98, "CCSD(T)": -0.97}, {"member": "e⁻ + SiCpCl3 → SiCpCl2 + Cl⁻", "ωB97M-V": 1.26, "PBE0-D3(BJ)": 1.12, "r²SCAN-D4": 1.06, "B2GP-PLYP-D3(BJ)": 1.19, "CCSD(T)": 1.25}], "agreement": {"margin": 0.05, "all methods": {"on_each_member's_sign": {"agree": 3, "disagree": 0}, "on_each_pair's_order": {"agree": 3, "disagree": 0}}, "PBE0-D3(BJ) against ωB97M-V": {"on_each_member's_sign": {"agree": 3, "disagree": 0}, "on_each_pair's_order": {"agree": 3, "disagree": 0}, "mean_difference": 0.0133, "mean_absolute_difference_as_percent_of_the_mean_size": 14.5, "mean_absolute_difference_in_changes_between_members_as_percent_of_their_mean_size": 16.9}, "r²SCAN-D4 against ωB97M-V": {"on_each_member's_sign": {"agree": 3, "disagree": 0}, "on_each_pair's_order": {"agree": 3, "disagree": 0}, "mean_difference": 0.00667, "mean_absolute_difference_as_percent_of_the_mean_size": 20.2, "mean_absolute_difference_in_changes_between_members_as_percent_of_their_mean_size": 23.0}, "B2GP-PLYP-D3(BJ) against ωB97M-V": {"on_each_member's_sign": {"agree": 3, "disagree": 0}, "on_each_pair's_order": {"agree": 3, "disagree": 0}, "mean_difference": 0.0267, "mean_absolute_difference_as_percent_of_the_mean_size": 8.7, "mean_absolute_difference_in_changes_between_members_as_percent_of_their_mean_size": 10.7}, "CCSD(T) against ωB97M-V": {"on_each_member's_sign": {"agree": 3, "disagree": 0}, "on_each_pair's_order": {"agree": 3, "disagree": 0}, "mean_difference": 0.04, "mean_absolute_difference_as_percent_of_the_mean_size": 8.1, "mean_absolute_difference_in_changes_between_members_as_percent_of_their_mean_size": 11.1}}}, {"quantity": "the threshold at 0 K of dissociative ionisation, in eV", "methods_and_checks": ["A threshold is the least energy that an electron has to bring for the parts at rest, with no barrier or resonance calculated, and a negative one means that the step gives out energy. Single points in PySCF, in a triple-zeta basis with diffuse functions (quadruple zeta for CCSD(T)), on ωB97X-D3(BJ) structures, with a shared spin–orbit shift and, unless the value is vertical, zero-point energy. A member may never have been made. Each ion has the lowest form that any start reached. Other isomers weren't searched for, and may lie lower. The check that follows covers only the members that are marked as within it. On 16 measured thresholds of dissociative ionisation (of halomethanes, three hydrides and three carbonyls), ωB97M-V is off by a mean of 0.25 eV (2.1%), which passes the limit of 3% that was set beforehand, as do its trends."], "members": [{"member": "e⁻ + SiCpCl → SiCp⁺ (rearranged) + Cl + 2 e⁻", "note": "SiCp⁺ has 2 new Si–C contacts at a bonding distance (2.14 Å). So this value isn't comparable with an intact ion's.", "ωB97M-V": 9.39, "PBE0-D3(BJ)": 9.48, "r²SCAN-D4": 9.57, "B2GP-PLYP-D3(BJ)": 9.44, "CCSD(T)": 9.43}, {"member": "e⁻ + SiCpCl2 → SiCpCl⁺ + Cl + 2 e⁻", "ωB97M-V": 10.51, "PBE0-D3(BJ)": 10.53, "r²SCAN-D4": 10.62, "B2GP-PLYP-D3(BJ)": 10.64, "CCSD(T)": 10.7}, {"member": "e⁻ + SiCpCl3 → SiCpCl2⁺ (rearranged) + Cl + 2 e⁻", "note": "SiCpCl2⁺ has 1 new Si–C contact at a bonding distance (1.92 Å). So this value isn't comparable with an intact ion's.", "ωB97M-V": 11.2, "PBE0-D3(BJ)": 11.08, "r²SCAN-D4": 11.08, "B2GP-PLYP-D3(BJ)": 11.14, "CCSD(T)": 11.27}], "agreement": {"margin": 0.05, "all methods": {"on_each_member's_sign": {"agree": 3, "disagree": 0}, "on_each_pair's_order": {"agree": 3, "disagree": 0}}, "PBE0-D3(BJ) against ωB97M-V": {"on_each_member's_sign": {"agree": 3, "disagree": 0}, "on_each_pair's_order": {"agree": 3, "disagree": 0}, "mean_difference": -0.00333, "mean_absolute_difference_as_percent_of_the_mean_size": 0.7, "mean_absolute_difference_in_changes_between_members_as_percent_of_their_mean_size": 11.6}, "r²SCAN-D4 against ωB97M-V": {"on_each_member's_sign": {"agree": 3, "disagree": 0}, "on_each_pair's_order": {"agree": 3, "disagree": 0}, "mean_difference": 0.0567, "mean_absolute_difference_as_percent_of_the_mean_size": 1.3, "mean_absolute_difference_in_changes_between_members_as_percent_of_their_mean_size": 16.6}, "B2GP-PLYP-D3(BJ) against ωB97M-V": {"on_each_member's_sign": {"agree": 3, "disagree": 0}, "on_each_pair's_order": {"agree": 3, "disagree": 0}, "mean_difference": 0.04, "mean_absolute_difference_as_percent_of_the_mean_size": 0.8, "mean_absolute_difference_in_changes_between_members_as_percent_of_their_mean_size": 10.5}, "CCSD(T) against ωB97M-V": {"on_each_member's_sign": {"agree": 3, "disagree": 0}, "on_each_pair's_order": {"agree": 3, "disagree": 0}, "mean_difference": 0.1, "mean_absolute_difference_as_percent_of_the_mean_size": 1.0, "mean_absolute_difference_in_changes_between_members_as_percent_of_their_mean_size": 8.3}}}, {"quantity": "the threshold at 0 K of dissociative attachment, with the electron on what remains, in eV", "methods_and_checks": ["A threshold is the least energy that an electron has to bring for the parts at rest, with no barrier or resonance calculated, and a negative one means that the step gives out energy. Single points in PySCF, in a triple-zeta basis with diffuse functions (quadruple zeta for CCSD(T)), on ωB97X-D3(BJ) structures, with a shared spin–orbit shift and, unless the value is vertical, zero-point energy. A member may never have been made. Each ion has the lowest form that any start reached. Other isomers weren't searched for, and may lie lower. Thresholds of attachment aren't checked against measurements."], "members": [{"note": "The methods disagree on the spin of SiCp⁻: the triplet is lower in r²SCAN-D4, by up to 0.04 eV. The relaxed SiCp⁻ is taken as the singlet in every method.", "ωB97M-V": 3.95, "PBE0-D3(BJ)": 3.86, "r²SCAN-D4": 3.85, "B2GP-PLYP-D3(BJ)": 3.91, "CCSD(T)": 3.72}, {"note": "SiCpCl⁻ has 2 stretched or broken Si–C bonds (2.73, 3.47 Å). So this value isn't comparable with an intact ion's.", "ωB97M-V": 2.02, "PBE0-D3(BJ)": 2.05, "r²SCAN-D4": 2.1, "B2GP-PLYP-D3(BJ)": 2.03, "CCSD(T)": 2.0}, {"ωB97M-V": 2.1, "PBE0-D3(BJ)": 2.12, "r²SCAN-D4": 2.17, "B2GP-PLYP-D3(BJ)": 2.11, "CCSD(T)": 2.13}]}]}